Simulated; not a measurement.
{"formula": "ScTaRu2", "space_group": "Pmma", "property": "optical response and colour of a metal", "method": {"name": "r²SCAN", "program": "dft", "known_error": "In our tests on 21 metals, its reflectance near 633 nm missed the measured one by 4 percentage points in the median, but by 19 to 28 in copper, TiN and AuAl₂, and in an earlier test by 38 in VN."}, "notes": ["The spectrum is that of independent particles, without local fields or spin–orbit coupling. The free electrons' damping isn't calculated, but taken as 0.1 eV. The transitions between bands are smeared by 0.1 eV, and their lifetimes, which would smooth peaks and dips, are left out.", "A reflectance is a flat surface's at normal incidence, and the colour is that of its mirror reflection in daylight. They and ε are means over polarisations. The film is free-standing and has that mean ε, and the sunlight is AM1.5G. The sphere is far smaller than the wavelength, and a value for a range is a mean over photon energy.", "The lowest plasmon is taken as the first energy at which ε₁ rises through zero with an ε₂ under 2, or under 5 if that zero is sharp. The strongest peak of energy loss can lie far higher. Over 8 eV ε₁ often grazes zero, so the plasmon can be many eV wide, and another zero could have counted. Its energy hasn't been tested against measurement."], "values": {"unscreened_plasma_energy_of_free_electrons_eV": 3.93, "least_unscreened_plasma_energy_over_polarisations_eV": 3.44, "polarisation_of_plasmon_and_onset": "along b", "lowest_plasmon_eV": 12.48, "interband_onset_eV": null, "reflectance_percent": {"450 nm": 53, "550 nm": 54, "633 nm": 54, "650 nm": 54}, "permittivity_at_633_nm": {"ε1": 11, "ε2": 27}, "interband_ε2": {"0.5 eV": 28, "0.75 eV": 30, "1 eV": 27, "1.25 eV": 24, "1.5 eV": 25, "2 eV": 26, "3 eV": 21, "5 eV": 16}, "colour_CIELAB": {"L*": 78, "a*": 0, "b*": 1, "C*": 1}, "sunlight_absorbed_by_an_opaque_piece_percent": 46, "daylight_through_a_10_nm_film_percent": 17, "width_of_hyperbolic_range_eV": 0.0, "absorption_of_a_small_sphere_in_water_um2_per_um3": {"400 to 700 nm": 9.0, "700 to 1350 nm": 3.7}, "mean_interband_ε2_from_800_to_2500_nm": 27}, "structure": {"cell": {"a": 4.513, "b": 3.165, "c": 8.968}, "sites": [["Sc", "2e", 0.25, 0, 0.1223], ["Ta", "2e", 0.25, 0, 0.6286], ["Ru", "2f", 0.25, 0.5, 0.384], ["Ru", "2f", 0.25, 0.5, 0.8629]], "relaxed_in": "r²SCAN", "starting_structure": "a calculated one from the Alexandria database"}, "ground_state": {"method": "r²SCAN", "program": "dft", "energy_above_hull_meV_per_atom": 23, "magnetic_order": "none"}, "notes_on_the_results": {"notes": ["The free electrons' plasma energy is 3.93 eV (4.0 along a, 4.3 along b and 3.4 along c). The plasmon is given for light polarised along b, where the crystal conducts best. That polarisation's ε₁ first rises through zero at 0.73 eV, but with an ε₂ of 26 that is too damped to count as a plasmon. The lowest zero that is sharp, or has little loss, is the plasmon at 12.48 eV.", "Up to 8 eV, the mean ε₂ of the transitions between bands has local peaks of 32 at 0.6 eV and 29 at 1.8 eV. For light polarised along b, the ε₂ of the transitions between bands is already over 1 at 0.3 eV, the lowest energy that is looked at, so no onset is given. A clear window, in which it stays under 1 just above the plasmon, is looked for only where the plasmon lies under 5 eV.", "At 633 nm, depending on the polarisation, it reflects 54% along a, 53% along b and 56% along c, a contrast of 3 points.", "The absorption of a small sphere of it in water has no strong, clear peak between 0.5 and 5 eV, but rises to 33 μm² per μm³ by 5 eV. The sphere's plasmon needs ε₁ near −3.5 and a small ε₂.", "From 3.70 eV to 4.15 eV, ε₁ is negative for one polarisation and positive for another, and that is the widest of several such stretches. But to count as hyperbolic it has to be larger in size than ε₂ in both, and no such range is 0.05 eV wide. Within that stretch it comes nearest at 4.08 eV, where ε is 0.37 + 21i along a, −0.82 + 19i along b and 0.93 + 22i along c.", "The remaining notes are on the crystal's structure and ground state.", "The crystal lies 23 meV per atom above another structure of this formula, one from the Materials Project in space group Fm-3m."]}, "run_times": {"this_property": ["r²SCAN single point with independent-particle optics (8 atoms, 448 k-points, 224-point k-mesh for the optics, 137 bands, k·p interpolation between the k-points): 2.4 min on 4 vCPUs (Intel Xeon)."]}}